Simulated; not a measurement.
{"formula": "V5Al8", "space_group": "Cm", "property": "Bader charges", "method": {"name": "r²SCAN, with Bader's analysis of the density", "program": "our DFT code", "known_error": "In our tests on over 100 crystals, our DFT code's and VASP's mean charges of an element differed by 0.01 e in the median, and by about 0.3 e at most, in perchlorates, where our DFT code's match a calculation with all the electrons."}, "notes": ["Sites are numbered by element in the order of the structure's list, and are given only where an element's atoms differ by 0.05 e or more.", "A Bader charge is not an oxidation state: in a salt it's usually smaller, and in an alloy it also counts how the atoms share the space.", "Our own script averages the atoms' charges, and gives any maximum of the density on a bond between two like atoms of a non-metal or metalloid to those atoms.", "Electrons between the atoms, as in an electride, count as an atom's unless the density has a maximum there."], "caution": "The crystal's structure or ground state is in some doubt; see the notes after the results.", "structure": {"cell": {"a": 9.098, "b": 13.03, "c": 7.912, "beta": 124.42}, "sites": [["V", "2a", 0, 0, 0], ["V", "2a", 0.0078, 0, 0.4713], ["V", "2a", 0.2105, 0, 0.8741], ["V", "2a", 0.6622, 0, 0.3337], ["V", "4b", 0.1741, 0.1656, 0.6732], ["V", "4b", 0.3273, 0.3281, 0.3135], ["V", "4b", 0.3989, 0.4009, 0.6712], ["Al", "2a", 0.3479, 0, 0.2683], ["Al", "2a", 0.3557, 0, 0.6666], ["Al", "2a", 0.6469, 0, 0.6673], ["Al", "2a", 0.7545, 0, 0.0783], ["Al", "4b", 0.0679, 0.3225, 0.4035], ["Al", "4b", 0.1273, 0.133, 0.3139], ["Al", "4b", 0.1766, 0.1768, 0.0204], ["Al", "4b", 0.3196, 0.3254, 0.9308], ["Al", "4b", 0.447, 0.2042, 0.6538], ["Al", "4b", 0.4885, 0.1306, 0.0179]], "relaxed_in": "r²SCAN", "starting_structure": "a calculated one from the Alexandria database"}, "values": {"mean_charges_e": {"V": 0.07, "Al": -0.05}, "charges_of_unlike_sites_e": {"V1": -0.14, "V2": 0.13, "V3": 0.09, "V4": 0.05, "V5": -0.07, "V6": 0.27, "V7": 0.1, "Al1": -0.19, "Al2": 0.18, "Al3": 0.15, "Al4": -0.17, "Al5": -0.08, "Al6": -0.11, "Al7": 0.24, "Al8": -0.11, "Al9": -0.18, "Al10": -0.09}, "mean_basin_volumes_Å3": {"V": 13.5, "Al": 15.8}}, "ground_state": {"method": "r²SCAN", "program": "our DFT code", "energy_above_hull_meV_per_atom": 96, "magnetic_order": "ferrimagnetic", "kind_of_order_is_decided_in_this_method": false}, "notes_on_the_results": {"notes": ["The remaining notes are on the crystal's structure and ground state.", "Another structure of this formula, one from the Materials Project in space group Fmm2, lies 52 meV per atom below the crystal.", "The magnetic order is undecided, since the lowest states are too close to rank with confidence. DFT often gives a metal weak moments that the real one lacks, so this one's may not be real."]}, "run_times": {"this_property": ["Our DFT code, r²SCAN single point with Bader charges (26 atoms, 240 k-points, spin-polarised): 6.5 min on 16 vCPUs (Intel Xeon)."]}}